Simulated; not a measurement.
{"formula": "C14H18Cl2N2Pt", "space_group": "P2_1/c", "property": "Bader charges", "method": {"name": "r²SCAN+rVV10, with Bader's analysis of the density", "program": "our DFT code", "known_error": "In our tests on over 100 crystals, our DFT code's and VASP's mean charges of an element differed by 0.01 e in the median, and by about 0.3 e at most, in perchlorates, where our DFT code's match a calculation with all the electrons."}, "notes": ["Sites are numbered by element in the order of the structure's list, and are given only where an element's atoms differ by 0.05 e or more.", "A Bader charge is not an oxidation state: in a salt it's usually smaller, and in an alloy it also counts how the atoms share the space.", "Our own script averages the atoms' charges, and gives any maximum of the density on a bond between two like atoms of a non-metal or metalloid to those atoms.", "The values leave out spin–orbit coupling.", "The remaining notes are on the crystal's structure and ground state.", "In a crystal of molecules, the gap in r²SCAN+rVV10 was typically 35 to 45% narrower than by G₀W₀ in our tests.", "With spin–orbit coupling a gap in r²SCAN+rVV10 is usually too narrow, so it needn't be nearer the real one than the gap without."], "structure": {"cell": {"a": 7.711, "b": 7.135, "c": 14.576, "beta": 115.51}, "sites": [["N", "4e", 0.1247, 0.0739, 0.1482], ["H", "4e", 0.0662, 0.6842, 0.6923], ["H", "4e", 0.1941, 0.1606, 0.618], ["H", "4e", 0.2032, 0.6019, 0.8759], ["H", "4e", 0.2831, 0.1583, 0.9731], ["H", "4e", 0.2998, 0.5701, 0.3453], ["H", "4e", 0.3581, 0.5719, 0.2402], ["H", "4e", 0.3721, 0.1116, 0.5103], ["H", "4e", 0.4758, 0.5157, 0.6398], ["H", "4e", 0.4836, 0.7156, 0.5121], ["Pt", "2a", 0, 0, 0], ["C", "4e", 0.1286, 0.548, 0.7194], ["C", "4e", 0.2039, 0.2446, 0.1781], ["C", "4e", 0.2082, -0.0015, 0.3212], ["C", "4e", 0.2902, 0.1743, 0.3534], ["C", "4e", 0.289, 0.1996, 0.779], ["C", "4e", 0.3708, 0.2296, 0.4624], ["C", "4e", 0.3722, 0.0075, 0.8069], ["Cl", "4e", 0.1633, 0.719, 0.0408]], "relaxed_in": "r²SCAN+rVV10", "starting_structure": "a measured one from the Crystallography Open Database"}, "values": {"mean_charges_e": {"N": -1.28, "H": 0.06, "Pt": 0.69, "C": 0.13, "Cl": -0.54}, "charges_of_unlike_sites_e": {"H1": 0.1, "H2": 0.11, "H3": 0.1, "H4": 0.05, "H5": 0.02, "H6": 0.05, "H7": 0.03, "H8": 0.05, "H9": 0.06, "C1": 0.49, "C2": 0.48, "C3": -0.02, "C4": -0.01, "C5": 0.01, "C6": -0.04, "C7": -0.03}, "mean_basin_volumes_Å3": {"N": 11.7, "H": 6.1, "Pt": 20.5, "C": 10.3, "Cl": 30.2}}, "ground_state": {"method": "r²SCAN+rVV10", "program": "our DFT code", "energy_above_hull_meV_per_atom": 152, "magnetic_order": "none"}, "run_times": {"this_property": ["Our DFT code, r²SCAN+rVV10 single point with Bader charges (74 atoms, 60 k-points): 55 s on 16 vCPUs (Intel Xeon)."]}}